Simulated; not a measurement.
{"formula": "C7H4AgNO2S2", "space_group": "P2_1/c", "property": "effective masses", "method": {"name": "r²SCAN+rVV10 without spin–orbit coupling or phonons, as the bare bands' conductivity masses, averaged over each edge's carriers at 300 K", "program": "The DFT code and BoltzTraP2 26.3.1", "known_error": "We have no test on bands as narrow as its holes', whose masses depend strongly on the functional, and whose real carriers often hop as small polarons, while in our tests the electrons' masses of 12 semiconductors were 8% off HSE06's."}, "notes": ["The layers lie in the bc plane.", "A carrier's mass is the harmonic mean over directions.", "The distance to the next band is the least at one k-point, among the states within 0.1 eV of the edge.", "Values are capped at 50 mₑ. A heavier mass is only rough, and the interpolation's noise can make it far too light.", "Coordinates of k are in the reciprocal axes of the conventional cell.", "The remaining notes are on the crystal's structure and ground state.", "r²SCAN+rVV10 puts Cu's and Ag's filled d levels too high, so such a compound's gap is typically 0.6 to 1.1 eV too narrow, and can close."], "structure": {"cell": {"a": 12.676, "b": 7.908, "c": 8.137, "beta": 99.71}, "sites": [["Ag", "4e", 0.0384, 0.1496, 0.0891], ["C", "4e", 0.1575, 0.672, 0.7528], ["C", "4e", 0.2458, 0.7475, 0.8712], ["C", "4e", 0.2715, 0.5831, 0.3986], ["C", "4e", 0.3108, 0.6232, 0.9567], ["C", "4e", 0.3631, 0.5434, 0.512], ["C", "4e", 0.4026, 0.6597, 0.0679], ["C", "4e", 0.4279, 0.6699, 0.5949], ["O", "4e", 0.2078, 0.1589, 0.5137], ["O", "4e", 0.3333, 0.1717, 0.3152], ["N", "4e", 0.1603, 0.5052, 0.7443], ["H", "4e", 0.2227, 0.4847, 0.3311], ["H", "4e", 0.3836, 0.088, 0.0357], ["H", "4e", 0.4539, 0.5617, 0.1308], ["H", "4e", 0.5003, 0.6374, 0.6799], ["S", "4e", 0.0609, 0.7024, 0.1452], ["S", "4e", 0.2575, 0.0748, 0.3893]], "relaxed_in": "r²SCAN+rVV10", "starting_structure": "a measured one from the Crystallography Open Database"}, "values": {"electron_mass_mₑ": 2.3, "electron_masses_by_direction_mₑ": {"along b": 1.3, "at 12° from the normal to the bc plane": 2.8, "at 12° from c": 6.3}, "electron_mass_within_layers_mₑ": 2.1, "electron_density_of_states_mass_mₑ": 2.5, "effective_density_of_conduction_states_at_300_K_per_cm3": 9.8e+19, "conduction_bottom_at": "Γ", "distance_to_the_next_conduction_band_eV": 0.06, "hole_mass_mₑ": 3.4, "hole_masses_by_direction_mₑ": {"along c": 1.5, "along b": 5.1, "normal to the bc plane": "over 50"}, "hole_mass_within_layers_mₑ": 2.3, "hole_density_of_states_mass_mₑ": 6.0, "effective_density_of_valence_states_at_300_K_per_cm3": 3.7e+20, "valence_top_at": "near k = (0, 0.4, 0)", "distance_to_the_next_valence_band_eV": 0.0}, "ground_state": {"method": "r²SCAN+rVV10", "program": "dft", "energy_above_hull_meV_per_atom": 299, "magnetic_order": "none"}, "notes_on_the_results": {"notes": ["Holes, whose edge lies at a point near k = (0, 0.4, 0): 1.46 mₑ along c, 5.08 along b and 410 normal to the bc plane, with a harmonic mean of 3.38. Within the layers the mass runs from 1.46 mₑ along c to 5.08 along b, with a harmonic mean of 2.26. Their density-of-states mass, with all bands and valleys, is 5.99 mₑ. At the edge's own wavevector, the next band lies 0.04 eV lower. Among the states within 0.1 eV of the edge, that vertical distance falls to zero.", "The remaining notes are on the crystal's structure and ground state.", "Its volume ends 5% smaller than in the measured structure from which it began. The calculation leaves out thermal and zero-point expansion."]}, "run_times": {"this_property": ["r²SCAN+rVV10 single point with band energies, 6 runs (68 atoms, 12 k-points): from 11 s (bands at 1 k-point) to 1.7 min (bands at 320 k-points) on 16 vCPUs (AMD EPYC), summing to 5.9 min.", "BoltzTraP2, band interpolation and Boltzmann transport (68 atoms, 8 bands, 432 irreducible k-points): 5 s on 4 vCPUs (AMD EPYC).", "Together these used 95 vCPU-minutes."]}}